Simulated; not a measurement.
{"formula": "Ca3Co2Cu2As4", "space_group": "P-3m1", "property": "relaxed structure and formation energy", "method": {"name": "r²SCAN", "program": "dft", "known_error": "On magnetic metals in our tests, it missed measured formation enthalpies by 0.08 eV per atom and volumes by 2% on average. Its competing phases and elements may have used any of our builds. Put on one zero, their energies agreed within 0.13 meV per atom in nine of ten, but about one magnetic run in fifty ended in another state."}, "notes": ["A learned potential took the relaxation's first steps, and DFT finished it. No distortion of lower symmetry was looked for, except any that an order of spins or orbitals brings, so the crystal may be unstable against one.", "The hull is built from a list of measured and predicted phases of these elements, in the same method. Most of those were relaxed by a learned potential and then loosely by DFT, which in a few left the potential's cell as it was.", "In our tests the cohesive energies of 22 transition metals missed by 0.4 eV per atom on average, and a compound carries its elements' errors in proportion.", "The states at the Fermi level are averaged over about 0.1 eV.", "A label such as Ca1 counts that element's sites, in the structure's order.", "Our list of phases has no other structure of this formula, so none was compared.", "r²SCAN puts the magnetic metals Cr, Fe and Co too low in energy beside many of their compounds, so one that has been made can seem unstable, most of all where that element is among its competing phases. In our tests, the formation energies of CoSb, Co₂P, Zr₂Co, HfCo₂, FeGe, FeSi and Cr₃Si lay about 0.1 to 0.2 eV per atom above measured ones, but those of Pt's alloys with Cr or Fe (CrPt₃, FePt, FePt₃ and Fe₃Pt) lay about as far below.", "r²SCAN can give a metal moments that are too large, or that the real one lacks, and can choose the wrong order."], "structure": {"cell": {"a": 4.076, "c": 14.796}, "sites": [["Ca", "1a", 0, 0, 0], ["Ca", "2c", 0, 0, 0.2778], ["Co", "2d", "1/3", "2/3", 0.4415], ["Cu", "2d", "1/3", "2/3", 0.8595], ["As", "2d", "1/3", "2/3", 0.1362], ["As", "2d", "1/3", "2/3", 0.601]], "relaxed_in": "r²SCAN", "before_relaxation": {"source": "a calculated one from the Alexandria database", "space_group": "P-3m1", "cell": {"a": 4.059, "c": 14.907}, "sites": [["Ca", "1a", 0, 0, 0], ["Ca", "2c", 0, 0, 0.2792], ["Co", "2d", "1/3", "2/3", 0.441], ["Cu", "2d", "1/3", "2/3", 0.8588], ["As", "2d", "1/3", "2/3", 0.137], ["As", "2d", "1/3", "2/3", 0.5938]]}}, "values": {"formation_energy_eV_per_atom": -0.749, "energy_above_hull_meV_per_atom": 39, "cohesive_energy_eV_per_atom": 3.93, "band_gap_eV": 0.0, "states_at_fermi_level_per_eV_per_atom": 0.32, "unenhanced_sommerfeld_coefficient_mJ_per_K2_per_mol_of_atoms": 0.76, "density_g_per_cm3": 5.18, "volume_Å3_per_atom": 19.36, "magnetic_order": "antiferromagnetic", "kind_of_order_is_decided_in_this_method": true, "net_moment_μB_per_formula_unit": 0.0, "dimensions_of_bonding": 3, "is_polar": false, "nearest_neighbours_Å": {"Cu–As": 2.35, "Co–As": 2.36, "Ca–As": 2.96}, "neighbours": {"Ca1": "6 As at 3.10 Å [CaAs₆ octahedron, angles 82 to 98°]", "Ca2": "6 As (3 at 2.96 and 3 at 3.15 Å) and 3 Cu at 3.11 Å [CaAs₆ octahedron, angles 81 to 96°]", "Co": "4 As (1 at 2.36 and 3 at 2.44 Å) and 3 Co at 2.92 Å [CoAs₄ tetrahedron, angles 105 to 114°]", "Cu": "3 As at 2.35 Å [CuAs₃ trigonal plane]", "As1": "3 Cu at 2.35 Å and 6 Ca (3 at 3.10 and 3 at 3.15 Å)", "As2": "4 Co (1 at 2.36 and 3 at 2.44 Å) and 3 Ca at 2.96 Å"}, "shortest_distances_of_other_pairs_Å": {"Ca–Co": 3.38}, "lowest_mixture_of_other_formulas": [{"formula": "CaCuAs", "space_group": "P6_3/mmc", "share_of_atoms": 0.545, "formation_energy_eV_per_atom": -0.946, "structure_is_from": "the Materials Project"}, {"formula": "CaAs", "space_group": "P-62m", "share_of_atoms": 0.182, "formation_energy_eV_per_atom": -1.288, "structure_is_from": "the Materials Project"}, {"formula": "CoAs2", "space_group": "P2_1/c", "share_of_atoms": 0.136, "formation_energy_eV_per_atom": -0.277, "structure_is_from": "the Materials Project"}, {"formula": "Co", "share_of_atoms": 0.136}], "energy_above_that_mixture_meV_per_atom": 39}, "notes_on_the_results": {"notes": ["Through its 6 As, Ca1 shares faces with 2 Ca, edges with 6 Ca and 6 Cu, and corners with 12 Ca (Ca–As–Ca 136°) and 6 Cu. Through its 6 As, Ca2 shares a face with 1 Ca, edges with 6 Ca, 3 Co and 3 Cu, and corners with 6 Ca (Ca–As–Ca 136°), 6 Co and 3 Cu. Through its 4 As, Co shares edges with 3 Ca and 3 Co, and corners with 6 Ca and 6 Co (Co–As–Co 114°). Through its 3 As, Cu shares edges with 6 Ca, and corners with 6 Ca and 6 Cu (Cu–As–Cu 120°).", "The formation energy is relative to fcc Ca, ferromagnetic fcc Co (lower in r²SCAN than its usual form), fcc Cu and black As (not its usual form)."]}, "run_times": {"relaxation_and_ground_state": ["The learned potential PET-OMat, first guess at the structure, which DFT may not use (11 atoms): 11 s on 4 vCPUs (AMD EPYC).", "r²SCAN single point, 5 runs (11 atoms): from 11 s (225 k-points, light settings) to 49 s (225 k-points, spin-polarised, light settings) on 4 vCPUs, summing to 2.7 min.", "r²SCAN single point, 11 runs (spin-polarised): from 6 s (11 atoms, 300 k-points, light settings) to 63 s (44 atoms, 72 k-points, light settings) on 16 vCPUs, summing to 6.3 min.", "r²SCAN relaxation, 3 runs: from 12 s (11 atoms, 225 k-points, 6 steps) to 38 s (22 atoms, 100 k-points, spin-polarised, 4 steps) on 16 vCPUs, summing to 81 s.", "r²SCAN single point with band energies (22 atoms, 240 k-points, bands at 146 k-points, spin-polarised): 1.7 min on 16 vCPUs (AMD EPYC).", "Together these used 2.7 vCPU-hours."]}}